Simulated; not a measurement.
{"material": "P-6m2 WN(0001) on I4/mcm Fe₂B(101)", "family": "joints between two conductors", "design": {"substrate": "Fe2B", "film": "WN", "fit": 1}, "method": "One abrupt interface between two stoichiometric slabs in vacuum, at 0 K, with the film strained to the substrate. Indices are on the axes of each space group's standard setting. Each crystal was relaxed beforehand in r²SCAN+rVV10 in VASP. The learned potential PET-MAD ranked its faces and endings, and with D3 chose the arrangement, and but for magnetic metals and some other magnets set the film's thinning and inner displacements and each slab's far face, which DFT holds as they are. r²SCAN+rVV10 in our DFT code (PAW, 480 eV, dipole correction) relaxed up to 6 Å on each side of the interface, and the same atoms of each slab alone, for up to three pairs of endings. The values are those of the pair with the highest work of separation less the cost of its two cuts, which is the potential's less what the bare slabs gain in DFT.", "check_against_measurements": {"summary": "The works were compared with published values for 30 pairs. The 6 pairs of solid elements, whose values rest on estimated surface energies, were 0.27 J/m² off (root mean square), but the 24 of a metal on a carbide, nitride or boride, mostly measured as liquid drops and then raised by 28% (the median by which the solid metals' calculated surface energies exceed their liquids' measured surface tensions), were 1.3 J/m² too high on average, and their differences hardly beat predicting none (1.15 against 1.26 J/m²). The work functions of 41 faces, nearly all of elements, were 0.31 eV off, and 0.11 eV too low on average. Works between other compounds, and the distance, are unchecked. About a fifth of the library was added after this comparison: most of its magnets, ordered alloys and semimetals, every crystal of over 24 atoms, and those with Pr, Nd or a noble gas.", "properties": {"work of separation": {"bar": "missed, with an error in a change of 1.18 J/m², against a bar of 0.45 and 1.44 for predicting no change", "least_change_taken_as_resolved": "1.45 J/m²"}, "contact potential": {"bar": "missed, with an error in a change of 0.41 eV, against a bar of 0.30 and 0.82 for predicting no change", "least_change_taken_as_resolved": "0.45 eV"}}}, "warnings": ["Nothing tests how far the two crystals would react in time, or whether this interface could be grown. Other faces, endings or oxygen contents can give very different values."], "caution": "Some of these results are doubtful; see the notes after them.", "substrate": {"formula": "Fe2B", "space_group": "I4/mcm", "lattice_lengths_A": [5.081, 5.081, 4.226], "face": "(101)", "cells_in_the_ending": 1, "outer_planes_before_relaxing": "FeB, Fe at 0.5 Å, FeB at 1.8 Å, Fe at 2.2 Å", "on_the_relaxed_bare_face": "each element's outermost atom lies at a depth of 0.0 Å for Fe and 0.4 Å for B", "bare_work_function_eV": 4.23}, "film": {"formula": "WN", "space_group": "P-6m2", "lattice_lengths_A": [2.845, 2.845, 2.888], "face": "(0001)", "cells_in_the_ending": 1, "outer_planes_before_relaxing": "W, N at 1.4 Å, W at 2.9 Å", "on_the_relaxed_bare_face": "each element's outermost atom lies at a depth of 0.0 Å for W and 1.4 Å for N", "note": "The lattice lengths are the unstrained crystal's, and the bare levels the strained film's.", "bare_work_function_eV": 5.27}, "fit": "7 cells of WN(0001) on 3 of Fe₂B(101), with [10-10] along [010], in 50.4 Å² and 119 atoms; the film is strained by +3.1% and −0.4% in the plane and −0.9% along its normal", "values": {"work_of_separation_J_per_m2": 5.97, "shortest_distance_across_A": 2.24, "contact_potential_eV": 1.04}, "standard_errors": {}, "definitions": {"work_of_separation_J_per_m2": "The energy to part the interface into two relaxed slabs, with the film still strained.", "shortest_distance_across_A": "The shortest distance between an atom of the substrate and one of the film.", "contact_potential_eV": "The film's work function less the substrate's, on the bare faces that join."}, "search": ["the learned potential PET-MAD, with D3's dispersion, relaxed 32 placings of 2 pairs of endings, and has a work of separation of 7.04 J/m² for this one", "Fe₂B ends, before relaxing and in one cell of its face, in FeB, Fe at 0.5 Å, FeB at 1.8 Å, Fe at 2.2 Å", "WN ends, before relaxing and in one cell of its face, in W, N at 1.4 Å, W at 2.9 Å", "the potential has no spin, and was given Cr in place of Fe", "in the search, ferromagnetic Fe₂B kept its bulk's structure throughout"], "other_endings": [], "bonding": "shortest distance across 2.24 Å (W–B, the film's atom first); contacts within 1.17 times their covalent radii and 0.7 Å of both atoms' shortest: W–B 11.9 per nm² at 2.24–2.50 Å, W–Fe 39.7 per nm² at 2.38–2.91 Å", "structure": {"cell_A": [[-3.097, 4.028, 0.0], [-6.31, -8.056, 0.0], [0.0, 0.0, 35.84]], "symbols": "Fe B Fe Fe B Fe Fe B Fe Fe B Fe Fe B Fe Fe B Fe Fe B Fe Fe B Fe Fe B Fe Fe B Fe Fe B Fe Fe B Fe Fe B Fe Fe B Fe Fe B Fe Fe B Fe Fe B Fe Fe B Fe Fe B Fe Fe B Fe Fe B Fe N W N W N W N W N W N W N W N W N W N W N W N W N W N W N W N W N W N W N W N W N W N W N W N W N W N W N W N W", "substrate_atoms": 63, "positions_from_the_learned_potential_A": [[-3.49, -0.55, 6.99], [-3.52, -2.7, 7.26], [-4.53, 1.86, 7.53], [-1.43, -0.03, 8.62], [-4.59, -3.53, 8.89], [-3.54, -1.65, 9.16], [-4.57, 1.83, 10.24], [-0.42, -0.32, 10.51], [-3.57, -3.82, 10.78], [-3.57, -1.68, 11.87], [-1.49, -1.15, 12.13], [-4.61, 0.73, 12.4], [-3.61, -3.85, 13.49], [-2.56, -1.97, 13.76], [-3.57, 2.59, 14.03], [-4.65, 0.7, 15.11], [-3.63, -2.79, 15.38], [-2.58, -0.92, 15.65], [-3.61, 2.56, 16.74], [-4.7, -3.62, 17.01], [-2.62, -3.08, 17.28], [-8.73, -4.58, 6.99], [-2.44, 1.32, 7.26], [-6.67, -6.2, 7.53], [-6.67, -4.06, 8.62], [-3.52, 0.5, 8.89], [-2.47, 2.38, 9.16], [-6.71, -6.23, 10.24], [-5.66, -4.35, 10.51], [-2.5, 0.21, 10.78], [-2.5, 2.35, 11.87], [-6.73, -5.17, 12.13], [-6.75, -7.32, 12.4], [-2.54, 0.18, 13.49], [-7.8, -6.0, 13.76], [-5.72, -5.47, 14.03], [-6.79, -7.35, 15.11], [-2.56, 1.24, 15.38], [-7.82, -4.94, 15.65], [-5.75, -5.49, 16.74], [-3.63, 0.41, 17.01], [-1.55, 0.94, 17.28], [-4.57, -4.58, 6.99], [-7.68, -2.7, 7.26], [-5.6, -2.17, 7.53], [-5.6, -0.03, 8.62], [-8.76, -3.53, 8.89], [-4.61, -5.68, 9.16], [-5.64, -2.2, 10.24], [-4.59, -0.32, 10.51], [-7.74, -3.82, 10.78], [-4.65, -5.71, 11.87], [-5.66, -1.15, 12.13], [-5.68, -3.3, 12.4], [-7.78, -3.85, 13.49], [-6.73, -1.97, 13.76], [-4.65, -1.44, 14.03], [-5.72, -3.32, 15.11], [-7.8, -2.79, 15.38], [-6.75, -0.92, 15.65], [-4.68, -1.47, 16.74], [-8.87, -3.62, 17.01], [-6.79, -3.08, 17.28], [-8.44, -4.88, 28.85], [-6.36, -7.59, 27.74], [-8.4, -4.93, 26.19], [-6.32, -7.63, 24.84], [-8.39, -4.94, 23.42], [-6.34, -7.62, 22.01], [-8.44, -4.91, 20.64], [-6.2, -7.42, 19.09], [-4.38, 1.45, 28.85], [-2.29, -1.26, 27.74], [-4.34, 1.4, 26.19], [-2.26, -1.3, 24.84], [-4.33, 1.39, 23.45], [-2.25, -1.28, 21.96], [-4.32, 1.39, 20.77], [-2.42, -0.95, 18.55], [-1.71, 0.3, 28.85], [-2.72, 1.62, 27.74], [-1.67, 0.25, 26.19], [-2.68, 1.57, 24.84], [-1.66, 0.24, 23.43], [-2.66, 1.56, 22.01], [-1.64, 0.26, 20.7], [-2.92, 1.82, 19.09], [-3.53, -4.3, 28.85], [-4.54, -2.99, 27.74], [-3.49, -4.36, 26.19], [-4.5, -3.03, 24.84], [-3.48, -4.38, 23.43], [-4.5, -3.04, 22.02], [-3.46, -4.33, 20.7], [-4.73, -2.72, 19.12], [-3.95, -1.43, 28.85], [-4.96, -0.11, 27.74], [-3.91, -1.48, 26.19], [-4.93, -0.15, 24.84], [-3.9, -1.49, 23.43], [-4.94, -0.16, 22.05], [-3.94, -1.48, 20.74], [-4.87, 0.01, 19.26], [-5.77, -6.03, 28.85], [-6.78, -4.71, 27.74], [-5.73, -6.08, 26.19], [-6.75, -4.76, 24.84], [-5.72, -6.09, 23.43], [-6.75, -4.75, 22.0], [-5.74, -6.07, 20.71], [-6.82, -4.71, 19.12], [-6.2, -3.15, 28.85], [-7.21, -1.83, 27.74], [-6.16, -3.21, 26.19], [-7.18, -1.88, 24.84], [-6.15, -3.22, 23.43], [-7.18, -1.88, 21.95], [-6.14, -3.22, 20.71], [-7.08, -1.11, 18.49]], "relaxed_positions_A": [[-3.49, -0.55, 6.99], [-3.52, -2.7, 7.26], [-4.53, 1.86, 7.53], [-1.43, -0.03, 8.62], [-4.59, -3.53, 8.89], [-3.54, -1.65, 9.16], [-4.57, 1.83, 10.24], [-0.42, -0.32, 10.51], [-3.57, -3.82, 10.78], [-3.57, -1.68, 11.87], [-1.49, -1.15, 12.13], [-4.61, 0.73, 12.41], [-3.61, -3.85, 13.51], [-2.57, -1.98, 13.8], [-3.58, 2.57, 14.04], [-4.63, 0.68, 15.16], [-3.66, -2.78, 15.37], [-2.6, -0.9, 15.71], [-3.58, 2.61, 16.81], [-4.74, -3.65, 17.0], [-2.68, -3.08, 17.2], [-8.73, -4.58, 6.99], [-2.44, 1.32, 7.26], [-6.67, -6.2, 7.53], [-6.67, -4.06, 8.62], [-3.52, 0.5, 8.89], [-2.47, 2.38, 9.16], [-6.71, -6.23, 10.24], [-5.66, -4.35, 10.51], [-2.5, 0.21, 10.78], [-2.5, 2.35, 11.87], [-6.73, -5.17, 12.13], [-6.75, -7.33, 12.39], [-2.55, 0.17, 13.49], [-7.8, -6.0, 13.71], [-5.71, -5.47, 14.04], [-6.81, -7.37, 15.03], [-2.57, 1.23, 15.37], [-7.81, -5.0, 15.6], [-5.8, -5.55, 16.79], [-3.6, 0.44, 17.21], [-1.5, 1.06, 17.17], [-4.57, -4.58, 6.99], [-7.68, -2.7, 7.26], [-5.6, -2.17, 7.53], [-5.6, -0.03, 8.62], [-8.76, -3.53, 8.89], [-4.61, -5.68, 9.16], [-5.64, -2.2, 10.24], [-4.59, -0.32, 10.51], [-7.74, -3.82, 10.78], [-4.65, -5.71, 11.87], [-5.66, -1.15, 12.13], [-5.67, -3.3, 12.41], [-7.78, -3.83, 13.48], [-6.71, -1.96, 13.74], [-4.65, -1.44, 14.04], [-5.74, -3.32, 15.11], [-7.84, -2.84, 15.41], [-6.76, -0.96, 15.69], [-4.7, -1.47, 16.86], [-8.83, -3.62, 16.82], [-6.83, -3.2, 17.27], [-8.42, -4.85, 28.84], [-6.34, -7.56, 27.73], [-8.38, -4.91, 26.18], [-6.3, -7.61, 24.84], [-8.37, -4.9, 23.41], [-6.35, -7.58, 21.98], [-8.39, -4.87, 20.61], [-6.16, -7.51, 19.02], [-4.36, 1.48, 28.84], [-2.27, -1.23, 27.73], [-4.31, 1.42, 26.18], [-2.24, -1.28, 24.84], [-4.32, 1.43, 23.46], [-2.26, -1.23, 21.94], [-4.32, 1.45, 20.76], [-2.38, -0.98, 18.53], [-1.68, 0.33, 28.84], [-2.7, 1.64, 27.73], [-1.64, 0.27, 26.18], [-2.66, 1.6, 24.84], [-1.65, 0.28, 23.42], [-2.64, 1.6, 22.01], [-1.65, 0.31, 20.63], [-2.78, 1.77, 19.16], [-3.5, -4.28, 28.84], [-4.52, -2.96, 27.73], [-3.46, -4.33, 26.18], [-4.48, -3.0, 24.84], [-3.47, -4.33, 23.41], [-4.49, -3.0, 22.0], [-3.49, -4.32, 20.62], [-4.65, -2.78, 19.15], [-3.93, -1.4, 28.84], [-4.94, -0.08, 27.73], [-3.89, -1.45, 26.18], [-4.91, -0.13, 24.84], [-3.89, -1.45, 23.42], [-4.93, -0.13, 22.02], [-3.9, -1.44, 20.7], [-4.84, 0.05, 19.24], [-5.75, -6.0, 28.84], [-6.76, -4.69, 27.73], [-5.71, -6.06, 26.18], [-6.73, -4.73, 24.84], [-5.71, -6.06, 23.42], [-6.72, -4.74, 21.99], [-5.73, -6.07, 20.67], [-6.75, -4.74, 19.17], [-6.18, -3.13, 28.84], [-7.19, -1.81, 27.73], [-6.13, -3.18, 26.18], [-7.15, -1.85, 24.84], [-6.14, -3.18, 23.44], [-7.17, -1.84, 21.92], [-6.13, -3.19, 20.7], [-7.02, -1.16, 18.48]], "largest_force_eV_per_A": 0.078}, "notes_on_the_results": {"warnings": ["The crystals have begun to react or mix, and the values include that. These atoms have lost at least half of their shortest bonds to their own crystal, and are bonded to the other: 1 W of WN (from N to B)."]}, "run_times": ["structure search with the learned potential PET-MAD and D3 (119 atoms): 313 s on 16 vCPUs (AMD EPYC).", "r²SCAN+rVV10 relaxation of a slab in our DFT code, 3 runs (56 to 119 atoms): 47 to 1,211 s each on 16 vCPUs (AMD EPYC, Intel Xeon).", "r²SCAN+rVV10 single point of a slab in our DFT code (119 atoms): 542 s on 60 vCPUs (Intel Xeon).", "r²SCAN+rVV10 single point of a slab in our DFT code, 2 runs (56 to 63 atoms): 45 to 97 s each on 16 vCPUs (AMD EPYC)."]}